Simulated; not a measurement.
{"formula": "C8H5F", "space_group": "P2_1", "property": "band gap under pressure", "method": {"name": "r²SCAN+rVV10, from cells of slightly less and more volume with the shape and atoms relaxed, at 0 K", "program": "dft", "known_error": "In our tests of r²SCAN on nine mostly stiff crystals without moments, the gap's dE/d ln V was on average 1.0 eV from the measured one and its dE/dP 7 meV per GPa, though a soft crystal's error per GPa can be many times that."}, "notes": ["Its molecules, chains or layers are only weakly bound to one another, so the modulus, and any slope per GPa, is rough.", "The remaining notes are on the crystal's structure and ground state.", "In a crystal of molecules, the gap in r²SCAN+rVV10 was typically 35 to 45% narrower than by G₀W₀ in our tests."], "caution": "Some of these results are doubtful; see the notes after them.", "values": {"gap_slope_with_pressure_meV_per_GPa": -198, "gap_slope_with_log_volume_eV": 1.99, "least_direct_gap_slope_with_log_volume_eV": 0.98, "hydrostatic_bulk_modulus_GPa": 10.0}, "structure": {"cell": {"a": 3.766, "b": 5.793, "c": 13.428, "beta": 97.89}, "sites": [["C", "2a", 0.0417, 0, 0.1897], ["C", "2a", 0.0591, 0.0548, 0.2921], ["C", "2a", 0.0772, 0.7662, 0.6794], ["C", "2a", 0.1101, 0.6593, 0.8798], ["C", "2a", 0.2179, 0.8972, 0.3661], ["C", "2a", 0.2299, 0.9203, 0.752], ["C", "2a", 0.2484, 0.8685, 0.8536], ["C", "2a", 0.3547, 0.7622, 0.4284], ["H", "2a", 0.0617, 0.8086, 0.6004], ["H", "2a", 0.1464, 0.8387, 0.1651], ["H", "2a", 0.3358, 0.0825, 0.7287], ["H", "2a", 0.3664, 0.9856, 0.9117], ["H", "2a", 0.4743, 0.6393, 0.4822], ["F", "2a", 0.1235, 0.6082, 0.9785]], "relaxed_in": "r²SCAN+rVV10", "starting_structure": "a measured one from the Crystallography Open Database"}, "ground_state": {"method": "r²SCAN+rVV10", "program": "dft", "energy_above_hull_meV_per_atom": 353, "band_gap_eV": 3.65, "magnetic_order": "none"}, "notes_on_the_results": {"notes": ["With 2% less and more volume (steps of 0.02 in ln V), and the shape and atoms relaxed, the pressure changes by +0.22 and −0.19 GPa, which is a bulk modulus of 10.0 GPa. Each 1% of volume changes a by 0.50%, b by 0.36% and c by 0.15%, and the angles too.", "The r²SCAN+rVV10 gap changes by −41 meV when squeezed and by +39 meV when stretched, so dE/d ln V is 1.99 eV and dE/dP is −198.1 meV per GPa.", "The least direct gap changes by −20 meV when squeezed and by +19 meV when stretched, so its dE/d ln V is 0.98 eV and its dE/dP is −97.9 meV per GPa.", "A slope of under 1 eV in the volume is within the method's error, so even its sign is unsure.", "The remaining notes are on the crystal's structure and ground state.", "Its volume ends 5% smaller than in the measured structure from which it began. The calculation leaves out thermal and zero-point expansion."]}, "run_times": {"this_property": ["r²SCAN+rVV10 relaxation in a fixed cell, 9 runs (28 atoms, 150 k-points): from 12 s (1 step) to 66 s (6 steps) on 16 vCPUs, summing to 4.6 min.", "r²SCAN+rVV10 single point with band energies, 3 runs (28 atoms, bands at 50 k-points): from 5 s to 14 s (both of those: 36 k-points) on 16 vCPUs, summing to 30 s.", "Together these used 81 vCPU-minutes."]}}